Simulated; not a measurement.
{"formula": "Ba3Pt2Sn4", "space_group": "C2/m", "property": "electric field gradients and quadrupole couplings", "method": {"name": "r²SCAN", "program": "dft", "known_error": "These runs use's own PAW data, which differ from the ground state's."}, "notes": ["The gradients are for atoms at rest. Vzz is the tensor's principal value of largest size. A coupling is the size of eQVzz/h, for the isotope's tabulated quadrupole moment Q (Stone, IAEA, INDC(NDS)-0833, 2021). A site's number counts its element's sites in the structure's order.", "Spin–orbit coupling is left out, which can move the gradients at and beside Pt and Sn. In our tests it moved some heavy elements' by next to nothing, and Bi's in Bi₂Se₃ by over half.", "At Ba1, Ba2, Sn1 and Sn2, a coarser mesh of k-points may change the gradient by up to a quarter, or by 0.04 × 10²¹ V/m² where it is small.", "We haven't compared a gradient at Pt with measurement, so the known error doesn't cover it."], "caution": "Some of these results are doubtful; see the notes after them.", "structure": {"cell": {"a": 13.153, "b": 4.589, "c": 9.677, "beta": 97.51}, "sites": [["Ba", "2a", 0, 0, 0], ["Ba", "4i", 0.3292, 0, 0.3466], ["Pt", "4i", 0.392, 0, 0.7216], ["Sn", "4i", 0.0502, 0, 0.3748], ["Sn", "4i", 0.275, 0, 0.9224]], "relaxed_in": "r²SCAN", "starting_structure": "a calculated one from the Alexandria database"}, "values": {"sites": {"Ba1": {"Vzz_1e21_V_per_m2": -6.62, "asymmetry": 0.47, "isotope": "137Ba", "quadrupole_coupling_size_MHz": 37.8, "highest_NQR_line_MHz": 19.6}, "Ba2": {"Vzz_1e21_V_per_m2": -5.98, "asymmetry": 0.52, "isotope": "137Ba", "quadrupole_coupling_size_MHz": 34.1, "highest_NQR_line_MHz": 17.8}, "Pt": {"Vzz_1e21_V_per_m2": 20.0, "asymmetry": 0.52, "Vzz_axis": "at 90° to its shortest bond (to Sn)"}, "Sn1": {"Vzz_1e21_V_per_m2": 7.39, "asymmetry": 0.88}, "Sn2": {"Vzz_1e21_V_per_m2": 10.1, "asymmetry": 0.72}}}, "ground_state": {"method": "r²SCAN", "program": "dft", "energy_above_hull_meV_per_atom": 53, "magnetic_order": "none"}, "notes_on_the_results": {"notes": ["By Löwdin's projections in the DFT code, Pt's d orbitals hold 9.14 electrons, and dxy + dx²−y² − (dxz + dyz)/2 − dz² is −0.14, with z along the axis of Vzz. These counts move charge from anions to cations, so they compare only between sites with like neighbours, and to about 0.03 electron. A positive imbalance makes Vzz more positive, but uneven p orbitals, which aren't counted, often outweigh it.", "The gradient at Pt is what is left of large parts that cancel.", "Where the asymmetry is near 1, Vzz's sign and axis say little.", "The remaining notes are on the crystal's structure and ground state.", "Another structure of this formula, one from Alexandria in space group C2/m too but with its atoms arranged differently, lies 7 meV per atom below the crystal."]}, "run_times": {"this_property": ["r²SCAN single point with electric field gradients (9 atoms, 1,620 k-points): 65 s on 16 vCPUs (Intel Xeon).", "r²SCAN single point with electric field gradients on a coarser k-mesh as a check (9 atoms, 750 k-points): 89 s on 4 vCPUs (Intel Xeon).", "r²SCAN single point (9 atoms, 384 k-points): 11 s on 16 vCPUs (AMD EPYC).", "Together these used 26 vCPU-minutes."]}}